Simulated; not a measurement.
{"formula": "C4H7Cl3O", "space_group": "P2_1/c", "property": "refractive index and optical absorption", "method": {"name": "r²SCAN+rVV10 by independent particles, moved to HSE06's gap, without excitons, local fields, phonons or spin–orbit coupling", "program": "dft", "known_error": "In our tests on three crystals of molecules or rare-gas atoms the refractive index was 6 to 9% too high, partly because their relaxed cells are denser than the measured ones."}, "notes": ["Local fields, which are strong in a molecule or a molecular ion, would lower the index most along its bonds, and can halve the birefringence, though they hardly changed a carbonate's.", "The onsets rest on HSE06's gap, which is too narrow in such crystals, and leave out excitons, which lower a real edge and so take back much of that error, or reverse it. In our two tests, that gap lay 0.3 and 0.4 eV above the measured edge of absorption.", "Coordinates of k are in the reciprocal axes of the conventional cell.", "The remaining notes are on the crystal's structure and ground state.", "In a crystal of molecules, the gap in r²SCAN+rVV10 was typically 35 to 45% narrower than by G₀W₀ in our tests."], "structure": {"cell": {"a": 5.769, "b": 13.119, "c": 11.258, "beta": 119.79}, "sites": [["C", "4e", 0.1204, 0.1874, 0.0557], ["C", "4e", 0.1005, 0.0117, 0.7701], ["C", "4e", 0.1381, 0.5094, 0.8716], ["C", "4e", 0.3699, 0.0116, 0.7804], ["H", "4e", 0.1073, 0.1049, 0.0479], ["H", "4e", 0.1277, 0.5722, 0.9328], ["H", "4e", 0.1364, 0.0615, 0.4224], ["H", "4e", 0.322, 0.5143, 0.8674], ["H", "4e", 0.3891, 0.5569, 0.2302], ["H", "4e", 0.387, 0.0769, 0.7249], ["H", "4e", 0.5292, 0.014, 0.8867], ["O", "4e", 0.0752, 0.0127, 0.8714], ["Cl", "4e", 0.1402, 0.2236, 0.212], ["Cl", "4e", 0.1707, 0.7381, 0.5856], ["Cl", "4e", 0.4099, 0.2271, 0.0517]], "relaxed_in": "r²SCAN+rVV10", "starting_structure": "a measured one from the Crystallography Open Database"}, "values": {"refractive_index_at_long_wavelengths": 1.61, "electronic_permittivity": 2.58, "refractive_index_at_589_nm": 1.62, "refractive_index_at_589_nm_by_polarisation": {"along b": 1.53, "nearly perpendicular to the bc plane": 1.64, "at 6° from c": 1.7}, "birefringence_at_long_wavelengths": 0.162, "birefringence_at_589_nm": 0.172, "abbe_number": 57, "onset_of_direct_absorption_at_1_per_μm_eV": 6.82, "onset_above_band_gap_eV": 1.61, "onset_of_direct_absorption_at_10_per_μm_eV": 7.38, "direct_absorption_at_589_nm_per_μm": 0, "efficiency_of_an_ideal_solar_cell_0.5_μm_thick_by_direct_absorption_percent": 0.0}, "ground_state": {"method": "r²SCAN+rVV10", "program": "dft", "energy_above_hull_meV_per_atom": 195, "magnetic_order": "none"}, "notes_on_the_results": {"notes": ["Every transition is moved up by 1.44 eV, which makes the least direct gap 5.35 eV, as in HSE06. The band gap in HSE06 is 5.21 eV, and without phonons nothing is absorbed between the two.", "The transition across r²SCAN+rVV10's least direct gap, at a point near k = (0.24, 0.01, −0.31), is forbidden or nearly so: its Kane energy 2|p|²/m is under 0.01 eV. The first transition at that point whose mean Kane energy is 1 eV or more lies 2.58 eV higher.", "Direct absorption that is under 1 per μm, but can still matter in a thick piece, begins at the least direct gap of 5.35 eV.", "Some polarisation reaches 1 per μm at 6.77 eV, and at 7.09 eV all of them do, a spread of 0.32 eV. The first polarisation lies at 19° from c and the last along b, 90° apart.", "Up to 12 eV, the mean ε₂, smoothed by 0.1 eV, has peaks of 1.3 at 7.8 eV, 3.2 at 8.7 eV, 2.7 at 9.7 eV and 3.6 at 11.7 eV.", "The remaining notes are on the crystal's structure and ground state.", "Its volume ends 8% smaller than in the measured structure from which it began. The calculation leaves out thermal and zero-point expansion."]}, "run_times": {"this_property": ["HSE06 single point with band energies (60 atoms, 8 k-points, bands at 6 k-points): 70 s on 32 vCPUs (Intel Xeon).", "r²SCAN+rVV10 single point with independent-particle optics (60 atoms, 36 k-points, 18-point k-mesh for the optics, 265 bands, k·p interpolation between the k-points): 47 s on 16 vCPUs (Intel Xeon).", "r²SCAN+rVV10 single point with independent-particle optics (60 atoms, 36 k-points, 1 k-point for the optics, 98 empty bands): 20 s on 16 vCPUs (AMD EPYC).", "Together these used 55 vCPU-minutes."]}}